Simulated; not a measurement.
{"material": "amorphous SrO on SiGe", "family": "amorphous insulators on silicon, germanium and other cubic channels", "design": {"channel": "SiGe", "host": "Sr", "guest": null, "share": 0.3, "nitrogen": 0}, "what": "one periodic stack of amorphous SrO and SiGe(001), with two interfaces", "formula": "Sr58Ge44O74Si44", "method": "A stack is periodic, with two abrupt interfaces on SiGe(001), and has no native oxide, interlayer, hydrogen or fixed charge. The insulator has just enough extra anions to take the electrons of the faces' cut bonds. The channel is an unstrained, ordered cell of eight atoms, and not a random alloy. The insulator was melted and quenched between the faces by the learned potential PET-MAD, with every mass set to 25 u, under restraints that keep the channel whole, its back bonds free of anions, the anions apart and the film unpolarised. Then r²SCAN relaxed it for up to about eight steps at one k-point, with the channel's inner planes held, and lined up the two sides by the potentials at their atoms. The insulator's edges are medians over 6 cells of the glass alone, which PET-MAD quenched and r²SCAN relaxed. They are from PBE0 with 1/ε∞ of exact exchange, in one snapshot of PET-MAD's zero-point and 300 K vibrations. The channel's edges are HSE06's at r²SCAN's lattice, with the valence edge raised as spin–orbit coupling raises r²SCAN's. The code is our DFT code, but for the channel's lattice and spin–orbit shift and the glass's ε∞, which are VASP's.", "check_against_measurements": {"summary": "This method failed its check, against internal photoemission from one group on 12 channels and photoemission from seven groups on silicon. Between channels, a change in the insulator's conduction edge over the channel's valence edge was 0.68 eV off (root mean square), where 0.5 was allowed and predicting no change gives 0.70. A change of insulator was 0.69 eV off for electrons, against 0.64, and 0.87 for holes, against 0.92. Without silica, both were about twice as far off as predicting no change. Against internal photoemission, the conduction edges of insulators other than silica lay 0.5 eV too low on silicon, on average, and 0.5 eV too high on germanium. Barriers for holes were 0.7 eV too high on average, and Al₂O₃'s and HfO₂'s on silicon 0.9 to 2.3 eV too high. Nine of the alloy channels weren't compared, SiGe among them. The channel's gap, which the barrier for electrons subtracts, is unchecked, as are the density, the permittivity and the bonds.", "properties": {}}, "caveats": ["The potential feels no long-range field, and it sets where the ions near the interface end up, and so the interface's dipole. Melting eight pairs again in r²SCAN moved their mean barriers by up to 0.7 eV, and the standard errors leave that out.", "A stack has a gap if r²SCAN gives it over 0.3 eV at its one k-point. The others are averaged in, and the mean is unsound if they are the majority.", "By our own rule, a cell is partly crystallised if its cations' strongest Bragg peak is over half a perfect crystal's. Glassy ones have 0.15 to 0.4 of it, and some lie between.", "The hybrid's gaps of these glasses can miss those of real films by about 2 eV either way. Silica's is 9.9 eV against a measured 8.9 (Afanas'ev and Stesmans, 2000)."], "this_stack": {"electron_barrier_ev": 1.29, "hole_barrier_ev": 1.955, "r2scan_gap_at_one_k_point_ev": 1.055}, "mean_of_all_stacks": {"electron_barrier_ev": 1.232, "hole_barrier_ev": 2.012, "percent_with_a_gap": 100.0}, "partly_crystallised": false, "strongest_bragg_peak_of_the_cations": 0.26, "mean_atom_of_the_channel_faces": {"bonds_to_insulator_anions": 2.0, "bonds_to_insulator_cations": 0.0, "bonds_along_the_face": 0.0, "share_with_under_four_bonds": 0.0}, "largest_force_left_ev_angstrom": 0.249, "quench_ps": 13.8, "structure_from_learned_potential": {"lattice_angstrom": [[11.106, 0.0, 0.0], [0.0, 11.106, 0.0], [0.0, 0.0, 37.442]], "sites_fractional": [["Si", 0.992, 0.9846, 0.3737], ["Ge", 0.2859, 0.279, 0.3698], ["Si", 0.0347, 0.5263, 0.3696], ["Ge", 0.2467, 0.7465, 0.3671], ["Si", 0.537, 0.022, 0.374], ["Ge", 0.7471, 0.2345, 0.3732], ["Si", 0.4948, 0.4836, 0.37], ["Ge", 0.7766, 0.7797, 0.3728], ["Si", 0.1303, 0.3791, 0.3338], ["Ge", 0.3942, 0.1259, 0.3354], ["Si", 0.1219, 0.8821, 0.3334], ["Ge", 0.3903, 0.6258, 0.3331], ["Si", 0.6261, 0.3697, 0.3344], ["Ge", 0.8873, 0.123, 0.3355], ["Si", 0.6304, 0.883, 0.3349], ["Ge", 0.884, 0.6289, 0.3351], ["Si", 0.0067, 0.2512, 0.2979], ["Ge", 0.2522, 0.0065, 0.2981], ["Si", 0.0051, 0.7526, 0.2965], ["Ge", 0.2526, 0.5055, 0.2964], ["Si", 0.5073, 0.2507, 0.2961], ["Ge", 0.7529, 0.0059, 0.2969], ["Si", 0.5101, 0.7548, 0.2973], ["Ge", 0.7493, 0.5024, 0.2983], ["Si", 0.1223, 0.125, 0.2595], ["Ge", 0.3778, 0.375, 0.2595], ["Si", 0.1223, 0.625, 0.2595], ["Ge", 0.3778, 0.875, 0.2595], ["Si", 0.6223, 0.125, 0.2595], ["Ge", 0.8778, 0.375, 0.2595], ["Si", 0.6223, 0.625, 0.2595], ["Ge", 0.8778, 0.875, 0.2595], ["Si", 0.0027, 0.0, 0.2225], ["Ge", 0.2472, 0.25, 0.2225], ["Si", 0.0027, 0.5, 0.2225], ["Ge", 0.2472, 0.75, 0.2225], ["Si", 0.5027, 0.0, 0.2225], ["Ge", 0.7472, 0.25, 0.2225], ["Si", 0.5027, 0.5, 0.2225], ["Ge", 0.7472, 0.75, 0.2225], ["Si", 0.1223, 0.375, 0.1854], ["Ge", 0.3778, 0.125, 0.1854], ["Si", 0.1223, 0.875, 0.1854], ["Ge", 0.3778, 0.625, 0.1854], ["Si", 0.6223, 0.375, 0.1854], ["Ge", 0.8778, 0.125, 0.1854], ["Si", 0.6223, 0.875, 0.1854], ["Ge", 0.8778, 0.625, 0.1854], ["Si", 0.0027, 0.25, 0.1483], ["Ge", 0.2472, 0.0, 0.1483], ["Si", 0.0027, 0.75, 0.1483], ["Ge", 0.2472, 0.5, 0.1483], ["Si", 0.5027, 0.25, 0.1483], ["Ge", 0.7472, 0.0, 0.1483], ["Si", 0.5027, 0.75, 0.1483], ["Ge", 0.7472, 0.5, 0.1483], ["Si", 0.1223, 0.125, 0.1112], ["Ge", 0.3778, 0.375, 0.1112], ["Si", 0.1223, 0.625, 0.1112], ["Ge", 0.3778, 0.875, 0.1112], ["Si", 0.6223, 0.125, 0.1112], ["Ge", 0.8778, 0.375, 0.1112], ["Si", 0.6223, 0.625, 0.1112], ["Ge", 0.8778, 0.875, 0.1112], ["Si", 0.0053, 0.0004, 0.0727], ["Ge", 0.2488, 0.2471, 0.073], ["Si", 0.003, 0.4994, 0.074], ["Ge", 0.2505, 0.7505, 0.0735], ["Si", 0.5038, 0.0001, 0.075], ["Ge", 0.7505, 0.2463, 0.0742], ["Si", 0.5045, 0.5007, 0.0733], ["Ge", 0.7461, 0.7498, 0.0731], ["Si", 0.1172, 0.3682, 0.0366], ["Ge", 0.3924, 0.1299, 0.0371], ["Si", 0.1323, 0.8819, 0.0353], ["Ge", 0.3889, 0.6324, 0.0357], ["Si", 0.6262, 0.3723, 0.0375], ["Ge", 0.8796, 0.1234, 0.0354], ["Si", 0.6166, 0.8758, 0.0369], ["Ge", 0.8833, 0.6301, 0.0368], ["Si", 0.9783, 0.2643, 0.9972], ["Ge", 0.285, 0.9927, 0.9983], ["Si", 0.0291, 0.7368, 0.0012], ["Ge", 0.2368, 0.5141, 0.0047], ["Si", 0.5309, 0.2346, 0.9988], ["Ge", 0.7314, 0.0107, 0.9999], ["Si", 0.4883, 0.7769, 0.9956], ["Ge", 0.7675, 0.4838, 0.0015], ["Sr", 0.4605, 0.8215, 0.5968], ["Sr", 0.6593, 0.268, 0.8384], ["Sr", 0.1128, 0.9344, 0.5169], ["O", 0.1994, 0.5872, 0.6603], ["Sr", 0.3226, 0.0751, 0.8339], ["Sr", 0.7336, 0.8505, 0.6422], ["O", 0.2501, 0.2309, 0.4131], ["Sr", 0.2618, 0.3719, 0.847], ["Sr", 0.6517, 0.9713, 0.8258], ["O", 0.2907, 0.3821, 0.7218], ["O", 0.0983, 0.7715, 0.7235], ["O", 0.3381, 0.2142, 0.8853], ["O", 0.4298, 0.5897, 0.8913], ["O", 0.8221, 0.5657, 0.4818], ["O", 0.1969, 0.7923, 0.8963], ["O", 0.0978, 0.2139, 0.6442], ["Sr", 0.2042, 0.2029, 0.7464], ["Sr", 0.2165, 0.0756, 0.6004], ["O", 0.9646, 0.0045, 0.8822], ["Sr", 0.7729, 0.5091, 0.4219], ["O", 0.726, 0.525, 0.9578], ["Sr", 0.0201, 0.9721, 0.6711], ["Sr", 0.2643, 0.0125, 0.4279], ["O", 0.0179, 0.2145, 0.9586], ["Sr", 0.4536, 0.4755, 0.7542], ["O", 0.8454, 0.2945, 0.8755], ["Sr", 0.3836, 0.3505, 0.4608], ["Sr", 0.0898, 0.9489, 0.9299], ["O", 0.2759, 0.4799, 0.9605], ["Sr", 0.7252, 0.3849, 0.5128], ["O", 0.5277, 0.8576, 0.4879], ["Sr", 0.9171, 0.7706, 0.4577], ["O", 0.1713, 0.2105, 0.8097], ["O", 0.8387, 0.389, 0.6408], ["Sr", 0.907, 0.4166, 0.9213], ["Sr", 0.9203, 0.5022, 0.8417], ["O", 0.0191, 0.1016, 0.725], ["O", 0.2048, 0.9028, 0.6404], ["Sr", 0.8804, 0.9084, 0.5729], ["O", 0.5167, 0.7893, 0.6608], ["O", 0.5683, 0.5446, 0.4015], ["O", 0.1362, 0.3954, 0.4767], ["Sr", 0.529, 0.1049, 0.7439], ["O", 0.6695, 0.8307, 0.5796], ["O", 0.9173, 0.3802, 0.549], ["O", 0.9186, 0.9035, 0.7934], ["Sr", 0.8193, 0.047, 0.7494], ["O", 0.9434, 0.7091, 0.6091], ["O", 0.1373, 0.6279, 0.3786], ["Sr", 0.9452, 0.284, 0.6899], ["O", 0.225, 0.0871, 0.4864], ["O", 0.6258, 0.131, 0.9831], ["Sr", 0.8139, 0.112, 0.914], ["O", 0.8965, 0.8828, 0.3891], ["Sr", 0.8206, 0.5256, 0.5922], ["O", 0.7343, 0.7369, 0.4164], ["Sr", 0.4157, 0.8424, 0.7799], ["O", 0.7967, 0.1864, 0.7973], ["O", 0.6422, 0.5069, 0.5542], ["Sr", 0.6288, 0.0367, 0.4588], ["O", 0.1093, 0.4263, 0.8916], ["Sr", 0.0401, 0.2727, 0.4295], ["Sr", 0.9269, 0.2149, 0.6025], ["Sr", 0.1166, 0.9381, 0.7645], ["Sr", 0.7847, 0.7355, 0.9385], ["O", 0.6166, 0.9159, 0.7587], ["O", 0.3852, 0.8722, 0.9814], ["Sr", 0.4063, 0.0829, 0.5233], ["Sr", 0.3453, 0.7265, 0.5163], ["O", 0.641, 0.1167, 0.3888], ["Sr", 0.9174, 0.7177, 0.7583], ["O", 0.9665, 0.4804, 0.7258], ["O", 0.7767, 0.9506, 0.9592], ["O", 0.5465, 0.2133, 0.485], ["O", 0.7153, 0.4811, 0.8121], ["Sr", 0.9731, 0.6258, 0.6742], ["O", 0.3955, 0.679, 0.7339], ["Sr", 0.443, 0.4415, 0.5754], ["Sr", 0.4933, 0.506, 0.9451], ["Sr", 0.9695, 0.159, 0.8344], ["O", 0.3179, 0.244, 0.559], ["O", 0.0556, 0.0496, 0.4067], ["O", 0.2858, 0.7845, 0.4112], ["Sr", 0.2469, 0.3703, 0.6575], ["O", 0.9069, 0.6338, 0.8933], ["Sr", 0.7764, 0.3919, 0.7556], ["Sr", 0.6445, 0.3586, 0.6695], ["O", 0.8598, 0.8691, 0.5077], ["Sr", 0.4225, 0.5916, 0.6698], ["O", 0.8798, 0.371, 0.9877], ["O", 0.3881, 0.3969, 0.387], ["Sr", 0.1328, 0.2472, 0.5266], ["O", 0.3925, 0.5739, 0.4696], ["O", 0.1249, 0.6283, 0.9925], ["O", 0.8067, 0.2867, 0.4137], ["Sr", 0.1705, 0.7173, 0.6083], ["O", 0.8612, 0.0211, 0.6298], ["O", 0.506, 0.1324, 0.805], ["Sr", 0.1721, 0.568, 0.7422], ["O", 0.3235, 0.0089, 0.7395], ["O", 0.5027, 0.8145, 0.8422], ["O", 0.0543, 0.6306, 0.8077], ["Sr", 0.5528, 0.6008, 0.8391], ["Sr", 0.2488, 0.6802, 0.8374], ["O", 0.3724, 0.5261, 0.8106], ["O", 0.4557, 0.408, 0.6385], ["Sr", 0.6809, 0.7367, 0.5218], ["Sr", 0.3025, 0.8446, 0.6943], ["O", 0.828, 0.7787, 0.6977], ["Sr", 0.1245, 0.6169, 0.9235], ["O", 0.7165, 0.2215, 0.7157], ["O", 0.6231, 0.5099, 0.7156], ["O", 0.0415, 0.0754, 0.5614], ["Sr", 0.2204, 0.2817, 0.9354], ["O", 0.262, 0.0593, 0.956], ["O", 0.6353, 0.0872, 0.8816], ["O", 0.4828, 0.9666, 0.4102], ["O", 0.4684, 0.2902, 0.9638], ["O", 0.9917, 0.4826, 0.4084], ["Sr", 0.5007, 0.7341, 0.4327], ["Sr", 0.6232, 0.7373, 0.7178], ["Sr", 0.0112, 0.5311, 0.5115], ["Sr", 0.0083, 0.8256, 0.8477], ["O", 0.2287, 0.8794, 0.8153], ["O", 0.355, 0.6436, 0.5765], ["O", 0.3013, 0.9165, 0.555], ["O", 0.1199, 0.7202, 0.4897], ["Sr", 0.4155, 0.7932, 0.9036], ["Sr", 0.4788, 0.1174, 0.922], ["O", 0.9869, 0.7803, 0.9624], ["Sr", 0.1992, 0.59, 0.4436], ["O", 0.5475, 0.7236, 0.9597]]}, "structure_after_r2scan": {"lattice_angstrom": [[11.106, 0.0, 0.0], [0.0, 11.106, 0.0], [0.0, 0.0, 37.442]], "sites_fractional": [["Si", 0.9822, 0.978, 0.3731], ["Ge", 0.2708, 0.2716, 0.3691], ["Si", 0.0261, 0.5198, 0.3678], ["Ge", 0.2353, 0.7406, 0.3683], ["Si", 0.5287, 0.0167, 0.375], ["Ge", 0.737, 0.229, 0.3733], ["Si", 0.4871, 0.4738, 0.3712], ["Ge", 0.7669, 0.7754, 0.3713], ["Si", 0.1238, 0.3751, 0.3322], ["Ge", 0.3864, 0.1219, 0.336], ["Si", 0.1167, 0.8766, 0.3335], ["Ge", 0.3873, 0.6256, 0.3352], ["Si", 0.621, 0.3662, 0.3345], ["Ge", 0.8805, 0.1209, 0.3355], ["Si", 0.6236, 0.881, 0.3346], ["Ge", 0.8777, 0.6271, 0.3344], ["Si", 0.0016, 0.2474, 0.2971], ["Ge", 0.2483, 0.0017, 0.298], ["Si", 0.0014, 0.7494, 0.2961], ["Ge", 0.2516, 0.5038, 0.2967], ["Si", 0.5024, 0.2467, 0.2962], ["Ge", 0.7488, 0.0026, 0.2966], ["Si", 0.5058, 0.7518, 0.2973], ["Ge", 0.7455, 0.4985, 0.2979], ["Si", 0.1223, 0.125, 0.2595], ["Ge", 0.3778, 0.375, 0.2595], ["Si", 0.1223, 0.625, 0.2595], ["Ge", 0.3778, 0.875, 0.2595], ["Si", 0.6223, 0.125, 0.2595], ["Ge", 0.8778, 0.375, 0.2595], ["Si", 0.6223, 0.625, 0.2595], ["Ge", 0.8778, 0.875, 0.2595], ["Si", 0.0027, 0.0, 0.2225], ["Ge", 0.2472, 0.25, 0.2225], ["Si", 0.0027, 0.5, 0.2225], ["Ge", 0.2472, 0.75, 0.2225], ["Si", 0.5027, 0.0, 0.2225], ["Ge", 0.7472, 0.25, 0.2225], ["Si", 0.5027, 0.5, 0.2225], ["Ge", 0.7472, 0.75, 0.2225], ["Si", 0.1223, 0.375, 0.1854], ["Ge", 0.3778, 0.125, 0.1854], ["Si", 0.1223, 0.875, 0.1854], ["Ge", 0.3778, 0.625, 0.1854], ["Si", 0.6223, 0.375, 0.1854], ["Ge", 0.8778, 0.125, 0.1854], ["Si", 0.6223, 0.875, 0.1854], ["Ge", 0.8778, 0.625, 0.1854], ["Si", 0.0027, 0.25, 0.1483], ["Ge", 0.2472, 0.0, 0.1483], ["Si", 0.0027, 0.75, 0.1483], ["Ge", 0.2472, 0.5, 0.1483], ["Si", 0.5027, 0.25, 0.1483], ["Ge", 0.7472, 0.0, 0.1483], ["Si", 0.5027, 0.75, 0.1483], ["Ge", 0.7472, 0.5, 0.1483], ["Si", 0.1223, 0.125, 0.1112], ["Ge", 0.3778, 0.375, 0.1112], ["Si", 0.1223, 0.625, 0.1112], ["Ge", 0.3778, 0.875, 0.1112], ["Si", 0.6223, 0.125, 0.1112], ["Ge", 0.8778, 0.375, 0.1112], ["Si", 0.6223, 0.625, 0.1112], ["Ge", 0.8778, 0.875, 0.1112], ["Si", 0.0029, 0.001, 0.0731], ["Ge", 0.2472, 0.2489, 0.0731], ["Si", 0.0017, 0.4997, 0.0739], ["Ge", 0.2484, 0.7507, 0.0736], ["Si", 0.5009, 0.0019, 0.0753], ["Ge", 0.7485, 0.2469, 0.0743], ["Si", 0.5021, 0.5015, 0.0734], ["Ge", 0.7447, 0.7511, 0.0737], ["Si", 0.1155, 0.3679, 0.036], ["Ge", 0.3861, 0.1284, 0.0368], ["Si", 0.1257, 0.8787, 0.0357], ["Ge", 0.3836, 0.6311, 0.0354], ["Si", 0.6207, 0.3707, 0.0374], ["Ge", 0.8754, 0.1218, 0.0356], ["Si", 0.6137, 0.876, 0.0378], ["Ge", 0.8795, 0.6306, 0.037], ["Si", 0.9721, 0.2638, 0.9978], ["Ge", 0.2748, 0.9888, 0.9991], ["Si", 0.0231, 0.7351, 0.0007], ["Ge", 0.2321, 0.5144, 0.0032], ["Si", 0.5255, 0.2308, 0.9982], ["Ge", 0.7264, 0.0087, 0.0001], ["Si", 0.4836, 0.779, 0.997], ["Ge", 0.7643, 0.4827, 0.0028], ["Sr", 0.4158, 0.7987, 0.5946], ["Sr", 0.6171, 0.2571, 0.8374], ["Sr", 0.0826, 0.9272, 0.516], ["O", 0.1495, 0.5729, 0.6607], ["Sr", 0.2717, 0.0545, 0.8338], ["Sr", 0.663, 0.8663, 0.6443], ["O", 0.235, 0.2296, 0.413], ["Sr", 0.2177, 0.3484, 0.8458], ["Sr", 0.5998, 0.9608, 0.8214], ["O", 0.2377, 0.3712, 0.7193], ["O", 0.0358, 0.7611, 0.7186], ["O", 0.2996, 0.1922, 0.8853], ["O", 0.4642, 0.5886, 0.8946], ["O", 0.7893, 0.5634, 0.4824], ["O", 0.1844, 0.7803, 0.894], ["O", 0.0433, 0.193, 0.643], ["Sr", 0.15, 0.1918, 0.7448], ["Sr", 0.1724, 0.0605, 0.5984], ["O", 0.9359, 0.9933, 0.8804], ["Sr", 0.7631, 0.5021, 0.4214], ["O", 0.7229, 0.5221, 0.9591], ["Sr", 0.9762, 0.9809, 0.6668], ["Sr", 0.2506, 0.0087, 0.428], ["O", 0.0064, 0.2135, 0.9589], ["Sr", 0.3937, 0.4641, 0.755], ["O", 0.8108, 0.285, 0.8736], ["Sr", 0.3811, 0.3489, 0.456], ["Sr", 0.0749, 0.9439, 0.9266], ["O", 0.271, 0.482, 0.959], ["Sr", 0.6907, 0.3625, 0.51], ["O", 0.4912, 0.8299, 0.4882], ["Sr", 0.8798, 0.7639, 0.4594], ["O", 0.1224, 0.1935, 0.8085], ["O", 0.7795, 0.3621, 0.6372], ["Sr", 0.8877, 0.4027, 0.9202], ["Sr", 0.8734, 0.4939, 0.8394], ["O", 0.9635, 0.0972, 0.7235], ["O", 0.148, 0.8862, 0.6371], ["Sr", 0.8384, 0.8779, 0.5718], ["O", 0.4521, 0.7758, 0.6599], ["O", 0.5514, 0.5167, 0.4071], ["O", 0.0892, 0.3939, 0.4787], ["Sr", 0.4705, 0.0979, 0.7412], ["O", 0.6296, 0.8016, 0.5822], ["O", 0.8736, 0.3595, 0.5478], ["O", 0.8605, 0.8927, 0.7914], ["Sr", 0.7642, 0.0387, 0.7466], ["O", 0.9167, 0.6731, 0.5958], ["O", 0.1313, 0.617, 0.3781], ["Sr", 0.8917, 0.2794, 0.6868], ["O", 0.1896, 0.0818, 0.4855], ["O", 0.6232, 0.1296, 0.9833], ["Sr", 0.7815, 0.0979, 0.9113], ["O", 0.8848, 0.8776, 0.3882], ["Sr", 0.7697, 0.5059, 0.5905], ["O", 0.7163, 0.726, 0.4133], ["Sr", 0.3595, 0.8391, 0.7759], ["O", 0.7458, 0.1779, 0.7946], ["O", 0.5984, 0.4883, 0.55], ["Sr", 0.6103, 0.0009, 0.4674], ["O", 0.0893, 0.4174, 0.8941], ["Sr", 0.0217, 0.2636, 0.43], ["Sr", 0.8757, 0.1963, 0.5983], ["Sr", 0.058, 0.9257, 0.7602], ["Sr", 0.7702, 0.7298, 0.9385], ["O", 0.561, 0.9082, 0.7543], ["O", 0.3809, 0.8741, 0.9825], ["Sr", 0.3668, 0.0837, 0.5237], ["Sr", 0.307, 0.7154, 0.5135], ["O", 0.6317, 0.113, 0.3884], ["Sr", 0.8623, 0.7026, 0.7555], ["O", 0.9059, 0.4784, 0.721], ["O", 0.7684, 0.9467, 0.9595], ["O", 0.5236, 0.1973, 0.4878], ["O", 0.6763, 0.4703, 0.8096], ["Sr", 0.9219, 0.6305, 0.6705], ["O", 0.3348, 0.6659, 0.7342], ["Sr", 0.3981, 0.4246, 0.573], ["Sr", 0.4953, 0.5053, 0.9489], ["Sr", 0.9215, 0.142, 0.8307], ["O", 0.2709, 0.2323, 0.5603], ["O", 0.0442, 0.0426, 0.4065], ["O", 0.2657, 0.7815, 0.4126], ["Sr", 0.1946, 0.3534, 0.6546], ["O", 0.8864, 0.627, 0.8917], ["Sr", 0.7208, 0.3796, 0.7526], ["Sr", 0.5881, 0.342, 0.6673], ["O", 0.7955, 0.8679, 0.505], ["Sr", 0.3719, 0.5706, 0.671], ["O", 0.8766, 0.3725, 0.9889], ["O", 0.3749, 0.3883, 0.3843], ["Sr", 0.089, 0.2403, 0.5258], ["O", 0.3571, 0.562, 0.4673], ["O", 0.1197, 0.6282, 0.9916], ["O", 0.7949, 0.2821, 0.4138], ["Sr", 0.1297, 0.6955, 0.6057], ["O", 0.8133, 0.0033, 0.6255], ["O", 0.453, 0.117, 0.8033], ["Sr", 0.1155, 0.558, 0.7347], ["O", 0.2654, 0.9987, 0.7353], ["O", 0.4478, 0.8044, 0.8368], ["O", 0.0019, 0.6236, 0.8042], ["Sr", 0.5158, 0.5919, 0.8355], ["Sr", 0.2025, 0.6735, 0.8331], ["O", 0.329, 0.5068, 0.8144], ["O", 0.4011, 0.3927, 0.6365], ["Sr", 0.6387, 0.7067, 0.5224], ["Sr", 0.2466, 0.8293, 0.6906], ["O", 0.7637, 0.7639, 0.6928], ["Sr", 0.1001, 0.6127, 0.9228], ["O", 0.6581, 0.2064, 0.7132], ["O", 0.5589, 0.4947, 0.7143], ["O", 0.0008, 0.0607, 0.5591], ["Sr", 0.2043, 0.2825, 0.9364], ["O", 0.2439, 0.0518, 0.957], ["O", 0.6006, 0.0677, 0.8797], ["O", 0.4744, 0.9588, 0.4109], ["O", 0.4614, 0.2832, 0.9629], ["O", 0.9801, 0.4724, 0.4059], ["Sr", 0.4742, 0.7162, 0.4322], ["Sr", 0.5662, 0.7229, 0.7162], ["Sr", 0.9705, 0.5293, 0.5169], ["Sr", 0.9598, 0.8146, 0.8441], ["O", 0.1694, 0.87, 0.8111], ["O", 0.3099, 0.6258, 0.5726], ["O", 0.2674, 0.9087, 0.5534], ["O", 0.0785, 0.7134, 0.4904], ["Sr", 0.4031, 0.7826, 0.9015], ["Sr", 0.4475, 0.1072, 0.9218], ["O", 0.9774, 0.7769, 0.9618], ["Sr", 0.1583, 0.5767, 0.445], ["O", 0.5453, 0.7257, 0.9618]]}, "definitions": "The barrier for holes is the channel's valence edge less the insulator's, and that for electrons is the insulator's conduction edge less the channel's. By our own rule, the glass's valence edge passes over one filled level for every 20 anions, which in oxides usually puts it 0.2 to 0.7 eV under the highest, and with nitrogen can put it further. Its conduction edge passes over up to as many empty levels that are spread over fewer than ten atoms.", "run_times": ["r²SCAN and HSE06 on the channel's crystal in our DFT code (8 atoms): 40 s on 16 vCPUs (AMD EPYC).", "melt, quench and vibrations of the glass with PET-MAD, 6 runs (100 atoms): 852 to 1,405 s each on 4 vCPUs (AMD EPYC, Intel Xeon).", "r²SCAN relaxation of the glass in our DFT code, 6 runs (100 atoms): 129 to 1,080 s each on 16 vCPUs (AMD EPYC, Intel Xeon).", "levels of the glass in our DFT code, once with HSE06 and twice with dielectric-dependent PBE0, 6 runs (100 atoms): 289 to 394 s each on 16 vCPUs (AMD EPYC, Intel Xeon).", "melt and quench of the insulator on the channel with PET-MAD, 10 runs (220 atoms): 510 to 1,125 s each on 16 vCPUs (AMD EPYC, Intel Xeon).", "r²SCAN relaxation of the stack in our DFT code, 10 runs (220 atoms): 192 to 528 s each on 16 vCPUs (AMD EPYC, Intel Xeon)."]}